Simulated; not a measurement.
{"material": "amorphous SiO₂/largely crystalline HfO₂ with an oxide layer of 50% Al and 50% Zr", "family": "dipole layers between amorphous silica and largely crystalline hafnia", "design": {"dopant": "Al", "codopant": "Zr", "share": 50}, "added_cations_1e14_per_cm2": {"Al": 3.63, "Zr": 3.63}, "method": "Learned potentials made this structure. NEP89 quenched the two films, and PET-MAD relaxed them, and then, with every mass set to 25 u, melted the middle of the stack at 5000 K, held it at 3200 K for 4.5 ps, cooled it to 1400 K in 9 ps and then to 100 K, and relaxed it. r²SCAN at 500 eV (PAW, Γ point, dipole correction) then relaxed it for up to 12 steps, towards 0.12 eV/Å. Atoms tagged 0 stayed where the potentials put them, and those tagged 2 moved as one body. The undoped stacks' and crystalline oxides' values were calculated beforehand in the DFT code, with the same PAW files. A threshold shift is the vacuum step of a blank, which is the same stack with a layer of HfO₂, less this stack's.", "check_against_measurements": "This method missed its check: for six elements, differences between mean shifts were 0.32 V off, where 0.25 was allowed and predicting no change gives 0.44. That supports a large change's direction, and not its size. The other quantities are unchecked. Measured with Al alone, in other stacks: +40 mV for each 10¹⁴/cm² (Suarez-Segovia et al., IEEE Electron Device Letters), and +0.12 V for 0.56 nm of its oxide (Zheng et al., IEEE Transactions on Electron Devices, 2022). No measured shift was compared for Zr.", "limits": "There is no silicon channel, gate metal or fixed charge, and the layer was put at the interface by hand. The potentials have no explicit long-range electrostatics. PET-MAD's energies favour large dipoles more than r²SCAN's do, so it probably exaggerates differences between layers. The slab's free faces can set its gap. The melt's height is fixed by an assumed volume for each oxide, which the added thickness mostly repeats.", "note": "This is one small glass. Its step scatters from glass to glass by 0.6 to 1.2 V, depending on the layer, so only the mean of many is a prediction. A state's shares are as the DFT code divides it among the atoms, and another division would give other shares.", "zero_of_the_shifts": "The blank only adds HfO₂ to HfO₂, which should shift nothing, yet its vacuum step lies 0.26 ± 0.05 V from that of the stack with no layer, for an unknown cause. So the zero of these shifts is unsure by about that much, and those from the blank were mostly more negative than the measured ones.", "threshold_shift_of_all_cells_V": {"mean": 0.092, "standard_error": 0.076, "cells": 128, "mean_from_the_stack_with_no_layer": 0.357}, "r2SCAN": {"vacuum_step_hafnia_less_silica_eV": -2.192, "slab_gap_eV": 3.846, "highest_filled_state_shares": {"O": 0.96, "Si": 0.04, "Hf": 0.0, "Al": 0.0, "Zr": 0.0}, "lowest_empty_state_shares": {"O": 0.4, "Si": 0.0, "Hf": 0.59, "Al": 0.0, "Zr": 0.01}, "threshold_shift_V": 0.599, "largest_force_left_eV_per_angstrom": 0.069, "dopants": {"Al": {"effective_coordination_number": 4.38, "oxygen_bond_angstrom": 1.815, "share_of_its_oxygens_on_Si": 0.31, "share_of_its_oxygens_on_Hf": 0.69}, "Zr": {"effective_coordination_number": 5.23, "oxygen_bond_angstrom": 2.075, "share_of_its_oxygens_on_Si": 0.32, "share_of_its_oxygens_on_Hf": 0.58}}, "Si_O_Si_bridges": 41, "oxygens_on_one_Si": 14, "O_O_bonds": 0}, "structure_from_the_learned_potentials": {"cell_angstrom": [10.5, 10.5, 29.0], "elements": "O O O Si O O Si O O Si Si Si O O Si Si O Si O Si O Si Si Si O O Si O Si O O O Si Si O O Si O O Si O O Si O O O O O O O O O O Si O Si Si O O Si O O O O O O O O Si O O O O O O O Hf Hf Hf Hf Hf Hf O Hf O Hf O O O O Hf O Hf O O O Hf O O Hf O O O O O O Hf Hf O O O O Hf Hf O O O O O O O O O O Hf O O O O O Hf Hf Hf Hf O Hf O Hf O O O O O Hf Al Zr Zr O O Al O O O O O Zr Al O O O Zr O Al O O O", "tags": "1001000010000011101111011111001000101000010000101111001100011000011101012112222121111112122211222211221111112121212121112122212122112222121212211111111111111111111111", "positions_angstrom": [[1.864, 4.065, 14.102], [1.394, 6.51, 7.549], [8.62, 4.161, 5.292], [0.888, 7.484, 11.124], [8.257, 10.079, 8.832], [5.277, 7.773, 5.764], [3.845, 8.242, 6.332], [9.301, 0.424, 6.73], [4.896, 8.504, 10.136], [4.896, 7.31, 9.042], [1.675, 0.043, 8.918], [8.517, 4.153, 8.42], [9.757, 8.275, 7.463], [2.667, 0.768, 7.881], [7.959, 10.44, 10.376], [6.802, 1.839, 11.038], [6.228, 2.251, 12.452], [6.628, 7.547, 6.618], [4.575, 5.99, 9.957], [3.315, 0.966, 11.212], [4.146, 1.826, 10.078], [9.533, 9.197, 12.638], [4.367, 3.67, 6.335], [3.888, 8.521, 11.409], [9.912, 0.035, 13.443], [0.425, 8.764, 11.947], [9.839, 4.706, 11.339], [1.033, 1.571, 15.155], [2.022, 5.938, 6.167], [6.277, 7.185, 8.185], [9.935, 3.971, 16.456], [3.202, 4.806, 6.2], [3.911, 0.792, 6.87], [8.727, 9.536, 7.381], [6.445, 2.784, 9.723], [3.847, 7.892, 7.936], [10.345, 0.472, 14.958], [3.892, 2.138, 5.912], [4.679, 3.568, 7.924], [0.535, 7.675, 8.27], [0.061, 2.708, 6.461], [0.584, 3.689, 11.355], [7.195, 4.681, 5.962], [7.486, 8.92, 6.55], [1.434, 8.998, 8.514], [0.747, 5.16, 5.45], [3.149, 7.685, 15.612], [3.81, 9.864, 6.089], [0.122, 7.199, 9.728], [6.376, 0.289, 10.59], [8.487, 9.336, 11.414], [3.321, 1.406, 17.142], [7.202, 4.192, 7.5], [10.064, 4.243, 6.112], [9.019, 4.756, 12.755], [4.532, 5.758, 11.598], [5.148, 2.332, 8.853], [7.341, 6.294, 5.901], [0.371, 0.977, 8.716], [4.524, 1.229, 15.999], [2.091, 0.237, 10.43], [2.702, 7.331, 5.577], [9.688, 4.899, 7.563], [8.979, 2.593, 8.537], [5.714, 4.137, 5.484], [0.237, 6.151, 11.856], [5.75, 4.88, 12.112], [8.861, 4.709, 9.992], [9.943, 1.676, 7.585], [2.465, 7.79, 10.942], [5.21, 1.019, 7.866], [3.887, 10.06, 11.939], [9.95, 0.807, 23.708], [6.015, 1.362, 16.675], [1.678, 3.641, 17.893], [1.201, 3.2, 21.692], [2.954, 4.618, 22.173], [1.201, 1.955, 23.28], [8.207, 7.2, 23.283], [1.115, 2.724, 19.594], [6.453, 4.619, 22.173], [8.281, 8.088, 19.586], [2.91, 9.612, 19.967], [9.741, 5.542, 17.818], [2.937, 6.994, 19.798], [5.701, 3.681, 13.768], [2.984, 1.702, 19.666], [8.212, 8.449, 21.7], [4.176, 2.542, 15.061], [1.203, 5.728, 21.893], [9.954, 9.864, 22.186], [1.205, 8.45, 21.7], [2.985, 5.417, 18.253], [6.41, 9.59, 20.033], [9.957, 8.496, 23.662], [2.952, 8.498, 23.656], [8.202, 1.953, 23.278], [2.951, 3.25, 23.648], [3.144, 5.047, 12.16], [8.19, 2.985, 19.613], [9.952, 3.249, 23.653], [4.702, 0.48, 21.889], [6.298, 1.795, 19.536], [6.412, 7.061, 19.882], [1.214, 6.646, 17.877], [4.999, 9.387, 17.878], [4.691, 8.188, 19.568], [8.347, 2.808, 16.29], [4.704, 5.732, 21.885], [4.724, 4.166, 18.126], [6.45, 3.249, 23.644], [7.233, 3.665, 14.945], [2.951, 9.866, 22.182], [6.328, 5.573, 18.481], [2.957, 6.055, 23.701], [8.031, 6.663, 18.021], [8.205, 0.476, 21.894], [9.942, 4.267, 19.654], [9.804, 1.774, 20.112], [9.999, 7.038, 19.591], [2.952, 0.81, 23.704], [0.873, 0.929, 18.409], [1.2, 0.478, 21.895], [4.7, 3.206, 21.69], [6.452, 9.867, 22.181], [6.467, 4.333, 20.099], [6.454, 6.056, 23.7], [1.174, 6.936, 14.207], [8.208, 3.2, 21.692], [8.205, 5.729, 21.889], [1.297, 8.102, 19.554], [4.583, 2.909, 19.66], [4.701, 1.955, 23.274], [4.706, 7.202, 23.279], [9.953, 6.054, 23.705], [9.954, 4.615, 22.178], [8.428, 1.578, 18.098], [1.204, 7.201, 23.284], [2.919, 4.298, 20.05], [6.455, 8.498, 23.653], [10.111, 9.546, 20.025], [4.704, 8.454, 21.697], [6.45, 0.809, 23.702], [2.145, 3.042, 15.884], [9.724, 0.414, 18.884], [6.661, 0.22, 18.279], [1.093, 7.852, 16.055], [0.27, 9.581, 15.708], [4.669, 6.706, 18.024], [2.55, 0.32, 18.492], [8.409, 1.441, 10.932], [4.294, 10.255, 15.412], [2.74, 5.066, 16.226], [8.401, 9.627, 18.249], [2.294, 9.156, 17.605], [3.09, 5.889, 14.387], [3.839, 9.005, 16.53], [4.421, 7.272, 12.381], [9.008, 1.131, 15.556], [4.888, 5.315, 14.577], [9.808, 6.212, 13.941], [9.883, 6.603, 16.015], [2.02, 3.601, 12.359], [7.823, 4.15, 17.921], [9.004, 7.94, 13.535], [2.842, 2.07, 12.271]]}, "structure_after_r2SCAN": {"cell_angstrom": [10.5, 10.5, 29.0], "elements": "O O O Si O O Si O O Si Si Si O O Si Si O Si O Si O Si Si Si O O Si O Si O O O Si Si O O Si O O Si O O Si O O O O O O O O O O Si O Si Si O O Si O O O O O O O O Si O O O O O O O Hf Hf Hf Hf Hf Hf O Hf O Hf O O O O Hf O Hf O O O Hf O O Hf O O O O O O Hf Hf O O O O Hf Hf O O O O O O O O O O Hf O O O O O Hf Hf Hf Hf O Hf O Hf O O O O O Hf Al Zr Zr O O Al O O O O O Zr Al O O O Zr O Al O O O", "tags": "1001000010000011101111011111001000101000010000101111001100011000011101012112222121111112122211222211221111112121212121112122212122112222121212211111111111111111111111", "positions_angstrom": [[1.664, 4.076, 13.935], [1.394, 6.51, 7.549], [8.62, 4.161, 5.292], [0.817, 7.435, 11.118], [8.257, 10.079, 8.832], [5.277, 7.773, 5.764], [3.845, 8.242, 6.332], [9.301, 0.424, 6.73], [4.857, 8.48, 10.159], [4.896, 7.31, 9.042], [1.675, 0.043, 8.918], [8.517, 4.153, 8.42], [9.757, 8.275, 7.463], [2.667, 0.768, 7.881], [7.882, 10.401, 10.354], [6.742, 1.799, 11.029], [6.097, 2.179, 12.425], [6.628, 7.547, 6.618], [4.537, 5.979, 9.92], [3.315, 0.949, 11.201], [4.127, 1.826, 10.069], [9.364, 9.083, 12.56], [4.367, 3.67, 6.335], [3.834, 8.501, 11.417], [9.69, -0.048, 13.333], [0.285, 8.713, 11.895], [9.796, 4.645, 11.269], [0.852, 1.525, 14.977], [2.022, 5.938, 6.167], [6.277, 7.185, 8.185], [9.758, 3.985, 16.227], [3.202, 4.806, 6.2], [3.911, 0.792, 6.87], [8.727, 9.536, 7.381], [6.433, 2.78, 9.735], [3.847, 7.892, 7.936], [10.147, 0.438, 14.814], [3.892, 2.138, 5.912], [4.679, 3.568, 7.924], [0.535, 7.675, 8.27], [0.061, 2.708, 6.461], [0.552, 3.653, 11.192], [7.195, 4.681, 5.962], [7.486, 8.92, 6.55], [1.434, 8.998, 8.514], [0.747, 5.16, 5.45], [2.971, 7.675, 15.432], [3.81, 9.864, 6.089], [0.107, 7.149, 9.703], [6.302, 0.274, 10.523], [8.319, 9.22, 11.344], [3.145, 1.377, 17.032], [7.202, 4.192, 7.5], [10.064, 4.243, 6.112], [8.967, 4.603, 12.674], [4.481, 5.736, 11.545], [5.148, 2.332, 8.853], [7.341, 6.294, 5.901], [0.371, 0.977, 8.716], [4.283, 1.216, 15.831], [2.091, 0.212, 10.432], [2.702, 7.331, 5.577], [9.688, 4.899, 7.563], [8.979, 2.593, 8.537], [5.714, 4.137, 5.484], [0.149, 6.086, 11.822], [5.691, 4.854, 12.067], [8.791, 4.726, 9.968], [9.943, 1.676, 7.585], [2.395, 7.777, 10.995], [5.21, 1.019, 7.866], [3.867, 10.04, 11.948], [9.7, 0.756, 23.491], [5.799, 1.316, 16.443], [1.444, 3.61, 17.714], [0.951, 3.149, 21.475], [2.703, 4.566, 21.956], [0.95, 1.904, 23.062], [7.956, 7.148, 23.066], [0.851, 2.676, 19.396], [6.202, 4.567, 21.955], [8.022, 8.064, 19.367], [2.666, 9.583, 19.764], [9.515, 5.549, 17.646], [2.706, 6.972, 19.612], [5.502, 3.638, 13.677], [2.71, 1.661, 19.517], [7.962, 8.398, 21.483], [3.933, 2.548, 14.934], [0.952, 5.677, 21.675], [9.703, 9.812, 21.969], [0.954, 8.398, 21.482], [2.752, 5.394, 18.061], [6.176, 9.547, 19.815], [9.706, 8.445, 23.445], [2.702, 8.446, 23.439], [7.952, 1.901, 23.061], [2.7, 3.199, 23.431], [3.085, 5.013, 12.072], [7.935, 2.951, 19.403], [9.701, 3.197, 23.436], [4.451, 0.428, 21.672], [6.035, 1.765, 19.306], [6.165, 7.016, 19.676], [0.991, 6.632, 17.723], [4.788, 9.351, 17.664], [4.459, 8.152, 19.352], [8.174, 2.818, 16.101], [4.454, 5.681, 21.668], [4.481, 4.134, 17.918], [6.199, 3.198, 23.426], [7.053, 3.706, 14.805], [2.7, 9.815, 21.965], [6.088, 5.541, 18.263], [2.707, 6.004, 23.484], [7.789, 6.646, 17.825], [7.954, 0.424, 21.676], [9.699, 4.226, 19.473], [9.54, 1.723, 19.911], [9.746, 7.005, 19.397], [2.701, 0.758, 23.487], [0.631, 0.89, 18.206], [0.95, 0.426, 21.678], [4.449, 3.154, 21.472], [6.201, 9.815, 21.964], [6.224, 4.299, 19.878], [6.203, 6.004, 23.483], [0.992, 6.903, 14.102], [7.958, 3.149, 21.474], [7.954, 5.677, 21.672], [1.063, 8.066, 19.364], [4.309, 2.864, 19.437], [4.45, 1.904, 23.056], [4.455, 7.15, 23.062], [9.702, 6.002, 23.488], [9.703, 4.564, 21.96], [8.191, 1.559, 17.892], [0.954, 7.149, 23.067], [2.685, 4.264, 19.848], [6.204, 8.446, 23.436], [9.864, 9.51, 19.81], [4.453, 8.403, 21.48], [6.199, 0.758, 23.485], [1.894, 3.054, 15.7], [9.479, 0.381, 18.67], [6.426, 0.204, 18.05], [0.905, 7.844, 15.908], [0.042, 9.561, 15.603], [4.428, 6.681, 17.826], [2.309, 0.292, 18.315], [8.342, 1.376, 10.969], [4.024, 10.266, 15.206], [2.482, 5.078, 16.058], [8.161, 9.609, 18.039], [2.089, 9.133, 17.41], [2.935, 5.899, 14.233], [3.625, 9.011, 16.326], [4.351, 7.222, 12.369], [8.826, 1.134, 15.396], [4.696, 5.269, 14.517], [9.657, 6.087, 13.867], [9.685, 6.622, 15.904], [1.95, 3.571, 12.231], [7.614, 4.132, 17.717], [8.854, 7.81, 13.435], [2.82, 2.067, 12.24]]}, "run_times": ["melt and quench of 2 cells with the learned potential PET-MAD, 64 runs (166 atoms): 2,160 to 4,729 s each on 4 vCPUs (Intel Xeon).", "r²SCAN relaxation, 128 runs (166 atoms): 83 to 837 s each on 16 vCPUs (AMD EPYC, Intel Xeon).", "HSE06 single point, 4 runs (166 atoms): 379 to 714 s each on 16 vCPUs (AMD EPYC, Intel Xeon)."]}